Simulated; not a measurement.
{"formula": "SmBiO3", "space_group": "C2/m", "property": "band gap", "method": {"name": "HSE06, without phonons or spin–orbit coupling, but for the values that name the coupling", "program": "Our DFT code (and our DFT code for the ground state's spin–orbit coupling)", "known_error": "In our tests on 56 compounds of Tl, Pb or Bi, HSE06 without spin–orbit coupling missed the measured gap by 0.5 eV on average, and was usually too wide."}, "notes": ["HSE06's band edges were sought on its k-mesh, at points where the ground state's bands lie at or near their edges, and where its own levels pointed to a narrower gap. So a place that symmetry doesn't fix is usually taken from those bands, and is only rough.", "Real 4f levels can lie within the gap, and absorb light below it.", "In our tests on 16 gaps under 4 eV, HSE06 with the coupling was 0.2 eV narrower than measured on average, and it can be 1 eV narrower in an ionic crystal.", "Coordinates of k are in the reciprocal axes of the conventional cell.", "The remaining notes are on the crystal's structure and ground state.", "Sm is calculated as trivalent, with its 4f electrons held in the core, so their moment and levels are left out. Its PAW file is pslibrary's, regenerated with an added f projector that was set by agreement with VASP.", "Sm's empty 4f level may really lie below the conduction band, and narrow the gap."], "values": {"band_gap_eV": 3.41, "gap_type": "indirect", "valence_top_at": "near k = (0.67, 0, 0.33)", "conduction_bottom_at": "zone-boundary point k = (0, 0, 0.5)", "least_direct_gap_eV": 3.6, "least_direct_gap_at": "zone-boundary point k = (0, 0, 0.5)", "band_gap_with_spin_orbit_eV": 3.11, "least_direct_gap_with_spin_orbit_eV": 3.3}, "structure": {"cell": {"a": 13.699, "b": 3.762, "c": 6.808, "beta": 118.29}, "sites": [["Sm", "4i", 0.1332, 0, 0.4679], ["Bi", "4i", 0.3817, 0, 0.0469], ["O", "4i", 0.0728, 0, 0.7436], ["O", "4i", 0.2614, 0, 0.3293], ["O", "4i", 0.4382, 0, 0.7844]], "relaxed_in": "r²SCAN", "starting_structure": "a calculated one from the Alexandria database"}, "ground_state": {"method": "r²SCAN", "program": "Our DFT code, and our DFT code for spin–orbit coupling", "energy_above_hull_meV_per_atom": 0, "band_gap_eV": 2.72, "band_gap_with_spin_orbit_eV": 2.43, "magnetic_order_without_4f_moments": "none"}, "notes_on_the_results": {"notes": ["The gap with spin–orbit coupling is HSE06's, less the 0.30 eV that the coupling takes from the gap in r²SCAN on this structure. That is only an estimate. The least direct gap with it is estimated in the same way. HSE06 itself wasn't run with the coupling, which the build that ran it can't add with 4f electrons in the core.", "The remaining notes are on the crystal's structure and ground state.", "The earlier builds can't add it with PAW files that hold 4f electrons in the core. The two runs' gaps are 2.43 eV with the coupling and 2.73 eV without it, and the gap that is given adds that change to the ground state's own."]}, "run_times": {"this_property": ["Our DFT code, HSE06 single point with band energies (10 atoms, 72 k-points, bands at 4 k-points): 2.0 min on 16 vCPUs (Intel Xeon)."]}}